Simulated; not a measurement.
{"formula": "HfTi3Bi", "space_group": "C2/m", "property": "magnetic ground state among collinear orders", "method": {"name": "r²SCAN", "program": "dft", "known_error": "On metals with no moment on V to Ni or in an f shell in our tests, it told rightly whether a magnet has a net moment or is an antiferromagnet in 4 of 7, gave moments to 7 of 18 that have no magnetic order, and made weak magnets' moments several times too large. Its competing phases and elements may have used any of our builds. Put on one zero, their energies agreed within 0.13 meV per atom in nine of ten, but about one magnetic run in fifty ended in another state."}, "notes": ["The moments are spins alone, and a site's is that within a sphere whose radius is about 0.4 of its atom's shortest bond.", "A label such as Ti1 counts that element's sites, in the structure's order.", "The values with spin–orbit coupling rest on a further run, with no atom moved and the spins started along c. All the others leave it out."], "caution": "Some of these results are doubtful; see the notes after them.", "structure": {"cell": {"a": 15.682, "b": 3.688, "c": 7.087, "beta": 99.5}, "sites": [["Hf", "4i", 0.102, 0, 0.044], ["Ti", "4i", 0.0896, 0, 0.5125], ["Ti", "4i", 0.3054, 0, 0.6372], ["Ti", "4i", 0.4898, 0, 0.7501], ["Bi", "4i", 0.3106, 0, 0.2169]], "relaxed_in": "r²SCAN", "starting_structure": "a calculated one from the Alexandria database"}, "values": {"magnetic_order": "antiferromagnetic", "kind_of_order_is_decided_in_this_method": true, "net_moment_μB_per_formula_unit": 0.0, "site_moments_μB": {"Ti1": [0.07, -0.07], "Ti2": [0.7, -0.7], "Ti3": [0.89, -0.89]}, "with_spin_orbit": {"sizes_of_spin_moments_μB": {"Ti": {"from": 0.07, "to": 0.9}}}, "without_it_on_the_same_k_points": {"sizes_of_spin_moments_μB": {"Ti": {"from": 0.07, "to": 0.9}}}, "list_of_orders": [{"order": "the ground state's order (spins opposed in all of the Ti2–Ti3 pairs at 2.83 Å, half of the Ti2–Ti2 pairs at 3.02 Å, all of the Ti3–Ti3 pairs at 3.51 Å and all at 3.61 Å)", "energy_meV_per_magnetic_atom": -18.1}, {"order": "spins opposed in all of the Ti2–Ti3 pairs at 2.83 Å, half of the Ti2–Ti2 pairs at 3.02 Å, none of the Ti3–Ti3 pairs at 3.51 Å and all at 3.61 Å (0.5 μB on Ti)", "energy_meV_per_magnetic_atom": -10.9}, {"order": "spins opposed in all of the Ti2–Ti3 pairs at 2.83 Å, half of the Ti2–Ti2 pairs at 3.02 Å, all of the Ti3–Ti3 pairs at 3.51 Å and none at 3.61 Å (0.6 μB on Ti)", "energy_meV_per_magnetic_atom": -10.8}, {"order": "no moments", "energy_meV_per_magnetic_atom": 0}]}, "ground_state": {"method": "r²SCAN", "program": "dft", "energy_above_hull_meV_per_atom": 6}, "notes_on_the_results": {"notes": ["By their coarse meshes of k-points, the list's energies can be several meV off.", "Spins are opposed in all of the Ti2–Ti3 pairs at 2.87 Å and in half of the Ti2–Ti2 pairs at 3.01 Å. Only some starts reach its moments, and DFT often gives such a metal moments that the real one lacks, so this one's may not be real.", "This is the lowest state found from 15 collinear starts. The list's distances and energies, per magnetic atom, are from rougher runs with fewer k-points, on the structure relaxed from parallel spins. With the two compared states relaxed and with the full k-points, this state lies 23 meV per magnetic atom below the state without moments. The list leaves out further states, from −4.8 up. The atoms that count as magnetic here are 2/3 of the Ti."]}}